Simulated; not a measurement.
{"formula": "Cs2HgUCl6", "space_group": "P2_1/m", "property": "electric field gradients and quadrupole couplings", "method": {"name": "r²SCAN+rVV10", "program": "dft", "known_error": "These runs use the DFT code's usual PAW data, as the ground state did."}, "notes": ["The gradients are for atoms at rest. Vzz is the tensor's principal value of largest size. A coupling is the size of eQVzz/h, for the isotope's tabulated quadrupole moment Q (Stone, IAEA, INDC(NDS)-0833, 2021). A site's number counts its element's sites in the structure's order.", "Spin–orbit coupling is left out, which can move the gradients at and beside Hg and U. In our tests it moved some heavy elements' by next to nothing, and Bi's in Bi₂Se₃ by over half.", "We haven't compared a gradient at Hg with measurement, so the known error doesn't cover it.", "The gradients are those of the magnetic state, whose order, uneven filling of the orbitals or slight distortion can give a site a gradient or an asymmetry that the structure's symmetry forbids. Where it makes a site's atoms differ, the largest is given. An NQR line leaves out the hyperfine field of that order, which would split it.", "The remaining notes are on the crystal's structure and ground state.", "The ground state's moments on uranium are the spins alone, without the orbital moments that spin–orbit coupling brings. The real moments on uranium, and their order, may be quite different, or they may vanish.", "r²SCAN puts the filled 5f levels of uranium too high and the empty ones too low, so the real gap may be much wider than r²SCAN's, as it was by 1.5 to 2 eV in our tests of three dioxides.", "With spin–orbit coupling a gap in r²SCAN+rVV10 is usually too narrow, so it needn't be nearer the real one than the gap without.", "r²SCAN+rVV10 can choose the wrong magnetic order, or give one to a crystal that really has none."], "caution": "Some of these results are doubtful; see the notes after them.", "values": {"sites": {"Cs1": {"Vzz_1e21_V_per_m2": 3.56, "asymmetry": 0.92, "isotope": "133Cs", "quadrupole_coupling_size_MHz": 0.295, "highest_NQR_line_MHz": 0.057}, "Cs2": {"Vzz_1e21_V_per_m2": 4.55, "asymmetry": 0.47, "isotope": "133Cs", "quadrupole_coupling_size_MHz": 0.377, "highest_NQR_line_MHz": 0.079}, "Hg": {"Vzz_1e21_V_per_m2": -4.21, "asymmetry": 0.54, "Vzz_axis": "towards a neighbouring Cl", "isotope": "201Hg", "quadrupole_coupling_size_MHz": 39.4, "highest_NQR_line_MHz": 20.6}, "U": {"Vzz_1e21_V_per_m2": null}, "Cl1": {"Vzz_1e21_V_per_m2": 2.77, "asymmetry": 0.31, "isotope": "35Cl", "quadrupole_coupling_size_MHz": 5.47, "highest_NQR_line_MHz": 2.78}, "Cl2": {"Vzz_1e21_V_per_m2": 2.67, "asymmetry": 0.42, "isotope": "35Cl", "quadrupole_coupling_size_MHz": 5.27, "highest_NQR_line_MHz": 2.71}, "Cl3": {"Vzz_1e21_V_per_m2": 2.65, "asymmetry": 0.21, "isotope": "35Cl", "quadrupole_coupling_size_MHz": 5.23, "highest_NQR_line_MHz": 2.63}, "Cl4": {"Vzz_1e21_V_per_m2": 2.33, "asymmetry": 0.43, "isotope": "35Cl", "quadrupole_coupling_size_MHz": 4.6, "highest_NQR_line_MHz": 2.37}}}, "structure": {"cell": {"a": 8.955, "b": 7.288, "c": 11.357, "beta": 105.99}, "sites": [["Cs", "2e", 0.2007, 0.25, 0.0582], ["Cs", "2e", 0.2337, 0.25, 0.5489], ["Hg", "2e", 0.6305, 0.25, 0.1644], ["U", "2e", 0.8032, 0.25, 0.7041], ["Cl", "2e", 0.8037, 0.25, 0.9364], ["Cl", "2e", 0.8195, 0.25, 0.4768], ["Cl", "4f", 0.0238, 0.0009, 0.7568], ["Cl", "4f", 0.4089, 0.0057, 0.3359]], "relaxed_in": "r²SCAN+rVV10", "starting_structure": "a calculated one from the Alexandria database"}, "ground_state": {"method": "r²SCAN+rVV10", "program": "dft", "energy_above_hull_meV_per_atom": 82, "magnetic_order": "ferromagnetic", "kind_of_order_is_decided_in_this_method": false}, "notes_on_the_results": {"notes": ["In 10²¹ V/m², Vzz comes out as +3.33 (asymmetry 0.30) at U. That isn't given as a value, since the f shell may be partly filled, and this calculation can't be relied on for which of its orbitals are filled.", "Where the asymmetry is near 1, Vzz's sign and axis say little.", "The remaining notes are on the crystal's structure and ground state.", "The crystal's relaxation began in space group Pmmn with 20 atoms in the primitive cell, and didn't keep that symmetry.", "A partly filled 5f shell has several states in r²SCAN, and a calculation can end in one that is up to 0.1 eV per atom above the lowest, with another gap and another ranking of the magnetic orders. An order of the 5f electrons can distort a crystal far more here than it really does: in our tests it strained a cubic one by 3.5%. In our tests against measurement, r²SCAN bound uranium's fluorides and chlorides too strongly, by 0.06 to 0.24 eV per atom, and most at its highest valences.", "The magnetic order is undecided, since an order that lay near or below parallel spins in rougher runs has no final run on this structure."]}, "run_times": {"this_property": ["r²SCAN+rVV10 single point with electric field gradients (40 atoms, 24 k-points, spin-polarised): 81 s on 16 vCPUs (Intel Xeon)."]}}